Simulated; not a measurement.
{"formula": "C2H10As2N2O4", "space_group": "C2/c", "property": "point defect", "of": {"defect": "S on O's site", "site": ["O", "8f", 0.2008, 0.0973, 0.1981]}, "method": {"name": "r²SCAN+rVV10 supercell at one k-point, searched from several starting structures in PBEsol, corrected for its size, and set against HSE06's band edges", "program": "VASP 6.6.1, with our DFT code for the band edges and the permittivity, and pydefect 0.10.1 for the correction", "known_error": "This sort of defect wasn't checked systematically, but donors' levels deeper than 0.1 eV were 0.4 eV from measured ones on average, and anion vacancies' 0.6 eV, and localised holes were up to 0.8 eV too deep; formation energies were 0.5 eV off for Schottky and Frenkel pairs, nearly all in halides, and a like calculation of neutral oxygen vacancies was 0.8 eV off."}, "notes": ["Charges from +2 to −2 were calculated, in a supercell of 120 atoms whose images lie 11.3 Å apart. There, at one mean-value k-point, away from Γ, VASP relaxed 17 defect structures with PBEsol, and then, with r²SCAN+rVV10, the best at each charge that the defect held. A relaxation stops, often at its first step in the second functional, once it is predicted to gain under 4 meV more in the first or 8 meV in the second, and that gain is counted. One that runs out of steps may have up to 50 meV left. The size correction (after Kumagai and Oba) uses a static permittivity of 4.5 to 7.3 by axis.", "An electron that might trap itself beside it wasn't sought. Only the nearest neighbours are listed, so longer bonds may be left out. HSE06 often makes so wide a gap too narrow, by a few tenths of an eV or, in the widest, by over 2 eV, so levels may lie further from one edge or both than is given, and one just inside the true gap may be missed. The edges' error also passes into the formation energies of charged states, and of those with a shallow or localised carrier.", "The remaining notes are on the crystal's structure and ground state.", "The gap in r²SCAN+rVV10 is typically 20 to 30% too narrow, by our tests."], "caution": "Some of these results are doubtful; see the notes after them.", "structure": {"cell": {"a": 17.807, "b": 4.656, "c": 12.819, "beta": 133.5}, "sites": [["C", "8f", 0.0412, 0.0017, 0.2473], ["H", "8f", 0.034, 0.1871, 0.6904], ["H", "8f", 0.0343, 0.193, 0.1918], ["H", "8f", 0.1514, 0.1834, 0.451], ["H", "8f", 0.1517, 0.1881, 0.9489], ["H", "8f", 0.2048, 0.0024, 0.401], ["As", "8f", 0.1661, 0.4746, 0.1547], ["O", "8f", 0.1612, 0.4979, 0.5163], ["O", "8f", 0.2008, 0.0973, 0.1981], ["N", "8f", 0.1438, -0.0003, 0.3956]], "relaxed_in": "r²SCAN+rVV10", "starting_structure": "a measured one from the Crystallography Open Database"}, "values": {"host_band_gap_eV": 4.77, "stable_charges": [1, 0], "further_charges_may_be_stable": true, "transition_levels": [{"charges": "+1/0", "above_valence_band_eV": 0.65, "below_conduction_band_eV": 4.12, "kind": "hole localised at the defect"}], "formation_energy_with_fermi_level_at_valence_band_top_eV": {"+1": -0.31, "0": 0.34}, "formation_energy_with_fermi_level_in_mid_gap_eV": 0.34, "growth_for_these_energies": {"chemical_potentials_from_elements_at_0_K_eV": {"S": -0.33, "O": -2.51}, "in_equilibrium_with": ["the phases into which the crystal would decompose, in its place", "elemental As", "elemental C", "solid (NH₄)₂CO₃·H₂O from OQMD", "solid As₄S₄ from the Materials Project", "solid H₂O from the Materials Project", "solid (NH₄)₂S from OQMD"]}, "unpaired_electrons": {"+1": 1, "0": 0}}, "ground_state": {"method": "r²SCAN+rVV10", "program": "our DFT code", "energy_above_hull_meV_per_atom": 93, "magnetic_order": "none"}, "notes_on_the_results": {"notes": ["Aligned by the mean electrostatic potential, HSE06's valence-band top lies 0.45 eV below r²SCAN+rVV10's, and its conduction-band bottom 0.44 eV above r²SCAN+rVV10's, whose gap is 3.87 eV with the supercell's settings. Unless it is said below, a deep level stays put while those edges move, so its depth changes by that edge's shift.", "At the level (+1/0) the hole is localised on and around one As (one with 2 O and 1 S neighbours). Its energy is taken from the orbital that it empties, in the distorted cell with that orbital filled, since r²SCAN would spread it out, and moves with the valence-band top from r²SCAN to HSE06. In our tests holes that spread this far over their neighbours came out 0.2 to 0.3 eV too deep in a cell of the usual size.", "At a charge of 0, it has 2 As at 2.28 to 2.32 Å and 2 H at 2.66 to 2.72 Å, where O had 2 As at 1.82 Å and 1 H at 2.59 Å, and lies 0.7 Å off the site. At a charge of −1, with one unpaired electron and 61% of the atoms' spin on one As, it has 1 As at 2.17 Å and 1 H at 2.58 Å, where O had 2 As at 1.82 Å (of which 1 As is now 3.02 Å away), and lies 1.1 Å off the site. At a charge of −2, it has 1 As at 2.16 Å and 1 H at 2.53 Å, where O had 2 As at 1.82 Å (of which 1 As is now 3.58 Å away), and lies 1.3 Å off the site, and one O atom has moved 1.0 Å off its site. At a charge of +1 the defect has the localised hole. 34% of its orbital is on one As, with 31% in all on two O and 18% on one S nearby. The As's 2 bonds to O, of 1.74 to 1.84 Å, shorten by between 0.04 and 0.08 Å, and its bond to S, of 2.28 Å, shortens by 0.10 Å. The As moves 0.25 Å relative to those neighbours.", "By these energies the crystal can't form from H₂, N₂ and O₂ at 1000 K and 1 bar (−0.71 eV for H, −1.03 eV for N and −1.10 eV for O), so, of the growths that its competing phases allow, the one that needs the least of those gases is taken, whether or not it is the best. These energies put the crystal 93 meV per atom above its competing phases of other formulas, so it is taken as level with them, which narrows the chemical potentials' range or fixes them.", "The following capture's numbers are only for information, and aren't settled, since the energy of one of its two charges isn't. At a charge of −1 the defect can capture a hole from the valence-band top, which frees 3.69 eV. The atoms then move, by 5.3 amu^½ Å in mass-weighted distance, and give 1.45 eV to phonons, so the emission peaks at 2.24 eV. Of that relaxation, 0.30 eV is the correction for the cell's size, mostly for the ions' polarisation beyond it. The motion and its forces are only those within the cell. By the forces that set off that motion, the phonons' mean energy is 62 meV, and so the Huang–Rhys factor is 23. That makes the band 0.71 eV wide at half its height in the cold, and 0.77 eV at 300 K. The two states' parabolas cross 0.86 eV up, which is the classical barrier to capture without light. Any error in HSE06's gap passes into these energies.", "It didn't settle on every site, so a lower one may have been missed.", "At a charge of −1, but for the move of the conduction-band bottom to HSE06's, electrons are bound hardly more deeply than in the perfect crystal, if at all, and may lie on the host. So that charge isn't counted. By this method a hole also traps itself in the perfect crystal, by 0.42 eV, so no more than the rest of its depth binds it to the defect. Whether a charge more negative than 0 is stable isn't known, since that turns on an energy that this method can't give.", "These numbers aren't settled, and are only for information. With the Fermi level at the valence-band top, the formation energy came out at 4.03 eV at a charge of −1 and 8.15 eV at −2. Counted from the valence-band top, the runs put the level (0/−1) at 3.69 eV and the level (−1/−2) at 4.12 eV.", "With the Fermi level less than 0.31 eV above the valence-band top its energy is below zero, so it would form until it had pushed the Fermi level back. No growth is in equilibrium with so unstable a crystal. Its own atoms' chemical potentials are on average 0.09 eV higher than those that are used, and one element's may be many times that, which would shift the formation energies, but not the levels."]}, "run_times": {"this_property": ["Our DFT code, r²SCAN single point (40 atoms, 24 k-points): 20 s on 4 vCPUs (AMD EPYC).", "Our DFT code, r²SCAN single point (40 atoms, 120 k-points): 12 s on 16 vCPUs (AMD EPYC).", "Our DFT code, r²SCAN single point with band energies, 3 runs (40 atoms, 24 k-points): from 8 s (bands at 22 k-points) to 10 s (bands at 64 k-points) on 16 vCPUs (AMD EPYC), summing to 27 s.", "Our DFT code, HSE06 single point with band energies (40 atoms, 24 k-points, bands at 3 k-points): 2.0 min on 16 vCPUs (AMD EPYC).", "Our DFT code, r²SCAN single point with band energies (40 atoms, 60 k-points, bands at 4 k-points): 7 s on 16 vCPUs (AMD EPYC).", "Our DFT code, r²SCAN DFPT Γ-point phonons, permittivity and Born charges with their ground state (40 atoms, 24 k-points, further k-points of its own for the field's response): 40 s on 16 vCPUs (AMD EPYC).", "pydefect, finite-size charge corrections, 29 runs: 2 to 6 s each on 4 vCPUs, summing to 83 s.", "Its runs, timed or not, include those on the perfect crystal, and any on an element, but not those behind its hull of competing phases."]}}